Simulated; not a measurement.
{"film": "amorphous Ga–Zn oxide (Ga:Zn = 1:2)", "defect": "one H in an oxygen vacancy", "method": "Plane-wave PAW DFT in VASP 6.6.1, with the potentials In_d, Ga_d_GW, Zn, O and H, at 450 eV, in a periodic amorphous cell of about 72 metal atoms, made self-consistent at the one k-point (¼, ¼, ¼). Each run begins with a rough one in PBEsol, which in a charged cell gives a BRMIX warning, as it starts from neutral atoms. Every run is a single point at a structure that r²SCAN relaxed in our DFT code, in a cell that a learned potential had quenched. A defect's structure is a minimum from a search about one site. It needn't be the lowest there, nor its charge the stable one. The cell has one defect for about 100 O, and a uniform background cancels any charge. Its O are matched to the perfect film's by the least movement, which also names any vacant site, and a distance from the defect is from the nearest of that site and its H. r²SCAN and LAK are meta-GGAs, and HSE06 is a screened hybrid. A shift is a core electron's binding energy, as XPS sees it, less its element's mean in the perfect cell. An initial-state shift has no hole, and is that of the depth of r²SCAN's 1s level, for the metals too. A shift with the hole comes from the cost in total energy of taking an electron from one atom's O 1s, In 3d, Ga 2p or Zn 2p shell and out of the cell, while the valence electrons relax, without spin, and the atoms and the other core electrons are held. That cost less the 1s level's depth is set against its mean over eight O, or two atoms of that metal, drawn at random from the perfect cell, and the difference is added to the initial-state shift. A defect's cell is aligned with the perfect one on the levels of the half of the atoms that lie furthest from the defect. The atoms described are any hydroxyl's O, the nearest metal to any H on metal and, where electrons are trapped, the nearby metal or pair of metals whose spheres gain most s electrons in r²SCAN. Beside an H, those must also match the metals that hold the electrons in our DFT code. If that leaves no O or no metal, the most changed one is added, which is that within 4 Å whose 1s level the defect moves most, up or down. In, Ga and Zn count as bonded to O within 2.65, 2.35 and 2.5 Å, and to H within 2.45, 2.2 and 2.25, and H to O within 1.3.", "film's_making": "The film is modelled by 7 cubic, periodic and stoichiometric cells of 156 atoms, with no surface and no hydrogen of their own. A learned potential cooled each from a melt, at 30 K/ps from 1,900 to 700 K, at no pressure. Most compositions were cooled more slowly, but those like this one then tend to crystallise. 1 more of this film's cells was dropped for beginning to crystallise. r²SCAN relaxed the cells to zero pressure, though a cube keeps a shear stress of about 1 GPa, and aged them: it put a vacancy (neutral, and +2) or a proton at each O, or a hydride beside each metal atom, relaxed, undid that and relaxed again, and kept any form that was over 0.04 eV lower with no O–O or metal–metal bond. A wider search can still find lower ones. A sputtered or ALD film isn't made so, and its structure may differ.", "known_errors": "An initial-state shift can have the wrong sign beside a defect: in our first 450 or so defects, r²SCAN's hole added 0.4 to 1.0 eV at a hydroxyl, and took 0.3 to 1.0 eV from a metal with trapped electrons, 0.2 ± 0.1 from a hydride's metal and 0.1 ± 0.2 from an O beside a vacancy. Beside a charged defect that was alone, with no free carriers, the shifts would be roughly 0.2 eV higher for each positive charge and lower for each negative one, which can be 100% of them, and that isn't added. The few drawn atoms leave the zero of the shifts with a hole unsure by about 0.04 eV, or 8% of a shift of 0.5 eV. In five defects' cells, a cutoff of 600 eV or four k-points moved r²SCAN's shifts by at most 0.01 eV, or 2% of their mean size. Between gases, such shifts were within about 5% of those of PySCF with all electrons, though each metal had only two or three gases. No larger cell was tried, and no second code has repeated a film.", "lab_check": "Against hydroxyls' measured O 1s shifts in eight crystalline hydroxides and oxyhydroxides, r²SCAN's were 14% (0.16 eV) off on average, mostly too small, which passes our bar of 25%. LAK's and HSE06's were 12% off. In amorphous InGaZnO₄, ZnGa₂O₄ and ZnAl₂O₄, seven separations of O 1s from a metal's line, less the same in that metal's own oxide, were 92% (0.23 eV) off in r²SCAN, which misses that bar, though the sources themselves scatter by 0.1 to 0.3 eV. The shifts of metal–metal bonds in GaSe and InSe had the right sign and were 33% too small, but are too few for a test. No shift at a vacancy or a hydride was checked.", "series": "XPS shifts: single H atoms in oxygen vacancies in amorphous Ga–Zn oxide (Ga:Zn = 1:2)", "cell": {"name": "cell 2, site 108", "atoms_with_no_defect": "Ga24 Zn48 O84", "side_Å": 12.45, "film's_density_g/cm³": 5.14}, "charge": "−1", "hydrogen_is": "H on metal", "metals_about_the_vacant_site_in_the_perfect_film": "Ga2Zn2", "atoms_within_4_Å_of_the_defect_or_described_below,_by_their_numbers_in_this_cell,_xyz_in_Å": "the vacant site: 0.07 -0.44 -0.03; H 155: 0.00 0.00 0.00; Ga 17: 1.21 0.90 -0.32; Zn 33: -2.26 -1.65 0.01; O 88: -2.73 0.43 0.13; Zn 52: 0.67 -2.95 -1.07; O 132: -0.42 0.98 2.60; O 118: 2.85 0.00 -0.41; O 97: -1.44 -2.12 1.70; O 146: 1.21 1.82 -1.91; Zn 34: -1.88 1.83 1.25; O 112: 1.52 2.35 0.93; O 90: 1.98 -1.17 2.32; O 145: -1.27 -3.09 -1.14; O 106: 1.56 -1.92 -2.41; Zn 68: -2.39 0.91 -1.94; O 131: 1.12 -3.41 0.73; Ga 19: -0.39 1.80 -2.90; Ga 22: 0.80 -0.35 3.33; O 72: -1.14 3.41 0.25; Ga 6: 3.18 -1.07 -1.85; Ga 15: 0.92 2.29 2.71; Ga 11: -0.55 -3.75 1.44; Zn 48: 3.55 -0.37 1.36; O 135: -2.36 -0.95 -2.85", "about_this_form": ["Its H is bonded as at charge +1, and metals nearby trap the two further electrons. Except in Ga-rich films with no In, such forms nearly always lie over their site's form at +1 in HSE06, even with the Fermi level at the conduction edge.", "The film doesn't go back once this defect is undone, so its changes include a lasting rearrangement."], "atoms": [{"line": "O 1s of atom 88", "is": "the most changed O within 4 Å", "neighbours_(and_how_many_O_each_metal_has)": "Ga at 1.95 Å (4 O), Zn at 1.99 Å (4 O), Zn at 2.14 Å (4 O), Zn at 2.15 Å (3 O)", "from_the_defect_Å": 2.77, "in_the_perfect_film": "Ga at 1.86 Å (4 O), Zn at 1.88 Å (4 O), Zn at 2.00 Å (4 O)", "moved_from_there_Å": 0.46, "initial-state_shift_in_r²SCAN_eV": 0.06, "of_which_the_change_from_the_perfect_film_eV": 0.74, "shift_with_the_hole_eV": {"r²SCAN": -0.17, "LAK": -0.16, "HSE06": -0.19}}, {"line": "Ga 2p of atom 17", "is": "the nearest metal to an H on metal", "neighbours": "O at 1.84, 1.87 and 1.93 Å; H at 1.55 Å; nearest metal Zn at 3.15 Å", "from_the_defect_Å": 1.55, "in_the_perfect_film": "O at 1.81, 1.84, 1.87 and 1.89 Å; nearest metal Ga at 3.00 Å", "moved_from_there_Å": 0.17, "initial-state_shift_in_r²SCAN_eV": 0.15, "of_which_the_change_from_the_perfect_film_eV": -0.43, "shift_with_the_hole_eV": {"r²SCAN": 0.07, "LAK": 0.09, "HSE06": 0.06}}, {"line": "Ga 2p of atom 19", "is": "a metal with a share of the trapped electrons", "neighbours": "O at 1.88, 1.90 and 1.97 Å; nearest metal Zn at 2.39 Å", "from_the_defect_Å": 3.44, "in_the_perfect_film": "O at 1.82, 1.83, 1.85 and 1.86 Å; nearest metal Zn at 2.91 Å", "moved_from_there_Å": 0.46, "s_electrons_gained_in_r²SCAN": 0.13, "initial-state_shift_in_r²SCAN_eV": -0.32, "of_which_the_change_from_the_perfect_film_eV": -0.42, "shift_with_the_hole_eV": {"r²SCAN": -0.72, "LAK": -0.73, "HSE06": -0.76}}, {"line": "Zn 2p of atom 68", "is": "a metal with a share of the trapped electrons", "neighbours": "O at 2.07, 2.07 and 2.15 Å; nearest metal Ga at 2.39 Å", "from_the_defect_Å": 3.21, "in_the_perfect_film": "O at 1.91, 1.99, 2.01 and 2.10 Å; nearest metal Zn at 2.82 Å", "moved_from_there_Å": 1.12, "s_electrons_gained_in_r²SCAN": 0.09, "initial-state_shift_in_r²SCAN_eV": 0.31, "of_which_the_change_from_the_perfect_film_eV": 0.23, "shift_with_the_hole_eV": {"r²SCAN": -0.29, "LAK": -0.32, "HSE06": -0.38}}], "other_atoms_within_4_Å": {"columns": "the atom (and its neighbours), its distance from the defect in Å, its initial-state shift in r²SCAN, and the change in that from the perfect film, in eV", "rows": ["Zn 33 (4 O) 2.62 0.10 0.14", "Zn 52 (4 O) 2.78 0.28 0.14", "O 132 (Ga2Zn2) 2.81 0.44 -0.21", "O 118 (Ga2Zn) 2.84 0.13 -0.16", "O 97 (Ga2Zn, was Ga3) 2.84 0.16 -0.23", "O 146 (Ga2Zn) 2.91 -0.20 -0.66", "Zn 34 (4 O) 2.91 0.50 0.47", "O 112 (Ga2Zn2) 2.95 0.67 -0.21", "O 90 (GaZn2) 3.11 -0.54 -0.05", "O 145 (GaZn3, was GaZn2) 3.17 0.11 0.29", "O 106 (GaZn3) 3.18 0.42 -0.02", "O 131 (GaZn3) 3.24 0.09 -0.08", "Ga 22 (4 O) 3.44 0.36 0.13", "O 72 (GaZn2) 3.60 -0.24 -0.16", "Ga 6 (4 O) 3.65 -0.11 -0.04", "Ga 15 (4 O) 3.67 0.51 0.18", "Ga 11 (4 O) 3.67 -0.10 -0.16", "Zn 48 (4 O) 3.75 -0.38 -0.09", "O 135 (Zn4, was GaZn2) 3.77 -0.72 -0.62"]}, "initial-state_shifts_in_r²SCAN_of_the_cell's_83_O": {"mean_change_from_the_perfect_film_of_the_12_within_4_Å_eV": -0.11, "greatest_eV": {"here": 0.95, "at_the_same_sites_in_the_perfect_film": 0.88}, "number_over_+0.8_eV": {"here": 1, "at_the_same_sites_in_the_perfect_film": 2}}, "rough_addition_to_the_shifts_beside_the_defect_if_it_were_alone,_with_no_background_or_free_carriers,_as_a_point_charge_in_the_film's_calculated_static_permittivity_eV": -0.26, "mean_seconds_for_one_hole_on_16_vCPUs,_with_the_last_two_starting_from_r²SCAN's_orbitals": {"the start in PBEsol": 218, "r²SCAN": 286, "LAK": 338, "HSE06": 2250}, "run_times": ["r²SCAN ground state, with core levels and field gradients, in VASP, 2 runs (156 atoms): 390 to 499 s each on 16 vCPUs (AMD EPYC, Intel Xeon).", "single points with a core hole in r²SCAN, then LAK, then HSE06, in VASP, 4 runs (156 atoms): 1,960 to 4,185 s each on 16 vCPUs (AMD EPYC, Intel Xeon).", "LAK ground state, with core levels and field gradients, in VASP (156 atoms): 517 s on 16 vCPUs (Intel Xeon).", "HSE06 ground state, with core levels and field gradients, in VASP (156 atoms): 3,431 s on 16 vCPUs (AMD EPYC)."]}